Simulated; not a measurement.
{"formula": "Ag2WO4", "space_group": "Pnn2", "property": "cell", "units": {"volume": "Å³ per atom"}, "notes": ["A calculated cell leaves out zero-point and thermal expansion, unless its method names them.", "The starting structure is a calculated one from the Materials Project, with 56 atoms in the primitive cell.", "The ground states with a U are in PBE+U (U = 6.2 eV on W).", "A method without structure_from relaxed the crystal itself. Its time sums all of its runs on this crystal, with any search of magnetic orders. A method with structure_from starts from that ground state, whose runs its time leaves out, and so does one with relaxed_again_from, which then relaxes the crystal by its own method. Runs on elements and free atoms, which many crystals share, are mostly left out too. Machines differ, so like runs' times can differ severalfold. K-points are counted before symmetry."], "calculated": {"learned potentials": [{"method": "PET-MAD (a learned potential that was trained on r²SCAN), at its own relaxed structure and not DFT's", "program": "UPET 0.3.1; MACE 0.3.16; ASE 3.30", "calculation": "a look by learned potentials", "qualified_as": {"volume": "in space group Pnnm"}, "values": {"volume": 13.65}, "vCPU_hours": 1.4, "longest_run": "The learned potentials MACE-MPA-0, PET-MAD, PET-OMat and PET-OMATPES, relaxation in each (56 atoms): 3.0 min on 4 vCPUs (Intel Xeon)", "time_is_shared_with": ["PET-OMATPES"]}, {"method": "PET-OMATPES (a learned potential that was trained on r²SCAN), at its own relaxed structure and not DFT's", "program": "UPET 0.3.1; MACE 0.3.16; ASE 3.30", "calculation": "a look by learned potentials", "qualified_as": {"volume": "in space group Pnnm"}, "values": {"volume": 13.49}, "vCPU_hours": 1.4, "longest_run": "The learned potentials MACE-MPA-0, PET-MAD, PET-OMat and PET-OMATPES, relaxation in each (56 atoms): 3.0 min on 4 vCPUs (Intel Xeon)", "time_is_shared_with": ["PET-MAD"]}], "the local density approximation": [{"method": "LDA", "program": "our DFT code", "values": {"volume": 12.49}, "vCPU_hours": 1.4, "longest_run": "Our DFT code, LDA single point (56 atoms, 12 k-points, spin-polarised): 4.2 min on 4 vCPUs (Intel Xeon)"}], "GGAs": [{"method": "AM05", "program": "VASP 6.6.1", "values": {"volume": 13.47}}, {"method": "BLYP", "program": "our DFT code", "values": {"volume": 15.51}, "vCPU_hours": 1.1, "longest_run": "Our DFT code, BLYP single point (56 atoms, 12 k-points, spin-polarised): 3.1 min on 4 vCPUs (Intel Xeon)"}, {"method": "PBE", "program": "VASP 6.6.1", "values": {"volume": 14.37}}, {"method": "PBE", "program": "our DFT code", "values": {"volume": 14.37}, "vCPU_hours": 1.9, "longest_run": "Our DFT code, PBE single point (56 atoms, 12 k-points, spin-polarised): 4.5 min on 4 vCPUs (Intel Xeon)"}, {"method": "PBEsol", "program": "our DFT code", "values": {"volume": 13.15}, "vCPU_hours": 1.6, "longest_run": "Our DFT code, PBEsol single point (56 atoms, 12 k-points, spin-polarised): 2.6 min on 4 vCPUs (Intel Xeon)"}, {"method": "PBEsol", "program": "VASP 6.6.1", "values": {"volume": 13.28}}, {"method": "revPBE", "program": "our DFT code", "values": {"volume": 15.75}, "vCPU_hours": 1.7, "longest_run": "Our DFT code, revPBE single point (56 atoms, 12 k-points, spin-polarised): 4.5 min on 4 vCPUs (Intel Xeon)"}, {"method": "RPBE", "program": "our DFT code", "values": {"volume": 16.14}, "vCPU_hours": 1.5, "longest_run": "Our DFT code, RPBE single point (56 atoms, 12 k-points, spin-polarised): 4.5 min on 4 vCPUs (Intel Xeon)"}], "GGAs with dispersion forces": [{"method": "BEEF-vdW", "program": "VASP 6.6.1", "values": {"volume": 14.94}}, {"method": "optB86b-vdW", "program": "VASP 6.6.1", "values": {"volume": 13.57}}, {"method": "optB88-vdW", "program": "VASP 6.6.1", "values": {"volume": 13.7}}, {"method": "PBE+D3", "program": "our DFT code", "values": {"volume": 13.52}, "vCPU_hours": 2.0, "longest_run": "Our DFT code, PBE+D3 single point (56 atoms, 12 k-points, spin-polarised): 3.7 min on 4 vCPUs (Intel Xeon)"}, {"method": "rev-vdW-DF2", "program": "VASP 6.6.1", "values": {"volume": 13.66}}, {"method": "revPBE+D3", "program": "our DFT code", "values": {"volume": 13.47}, "vCPU_hours": 1.5, "longest_run": "Our DFT code, revPBE+D3 single point (56 atoms, 12 k-points, spin-polarised): 3.3 min on 4 vCPUs (Intel Xeon)"}, {"method": "rVV10", "program": "VASP 6.6.1", "values": {"volume": 13.93}}, {"method": "vdW-DF-cx", "program": "VASP 6.6.1", "values": {"volume": 13.35}}, {"method": "vdW-DF2", "program": "VASP 6.6.1", "values": {"volume": 15.35}}, {"method": "vdW-DF3-opt2", "program": "VASP 6.6.1", "values": {"volume": 13.55}}], "meta-GGAs": [{"method": "LAK", "program": "VASP 6.6.1", "values": {"volume": 14.51}}, {"method": "MS2", "program": "VASP 6.6.1", "values": {"volume": 13.46}}, {"method": "revTPSS", "program": "VASP 6.6.1", "values": {"volume": 13.46}}, {"method": "r²SCAN", "program": "our DFT code", "values": {"volume": 13.54}, "vCPU_hours": 1.9, "longest_run": "Our DFT code, r²SCAN relaxation (56 atoms, 12 k-points, 9 steps): 92 s on 16 vCPUs (Intel Xeon)"}, {"method": "r²SCAN", "program": "VASP 6.6.1", "values": {"volume": 13.61}}, {"method": "r²SCAN", "program": "ABINIT 10.8.3", "values": {"volume": 13.61}}, {"method": "r²SCAN+D3", "program": "our DFT code", "values": {"volume": 13.2}, "vCPU_hours": 1.8, "longest_run": "Our DFT code, r²SCAN+D3 single point with band energies (56 atoms, 12 k-points, bands at 40 k-points): 98 s on 16 vCPUs (Intel Xeon)"}, {"method": "r²SCAN+D4", "program": "our DFT code", "values": {"volume": 13.26}, "vCPU_hours": 2.1, "longest_run": "Our DFT code, r²SCAN+D4 relaxation (56 atoms, 12 k-points, 10 steps): 97 s on 16 vCPUs (Intel Xeon)"}, {"method": "r²SCAN+rVV10", "program": "our DFT code", "values": {"volume": 13.11}, "vCPU_hours": 2.7, "longest_run": "Our DFT code, r²SCAN+rVV10 relaxation (56 atoms, 16 k-points, 12 steps): 2.4 min on 16 vCPUs (Intel Xeon)"}, {"method": "SCAN", "program": "VASP 6.6.1", "values": {"volume": 13.45}}], "functionals with a Hubbard U": [{"method": "PBE+U", "program": "our DFT code", "values": {"volume": 14.4}, "vCPU_hours": 2.3, "longest_run": "Our DFT code, PBE+U single point (56 atoms, 12 k-points, spin-polarised): 3.5 min on 4 vCPUs (Intel Xeon)"}], "hybrid functionals": [{"method": "B3LYP", "program": "our DFT code", "values": {"volume": 14.96}, "vCPU_hours": 6.6, "longest_run": "Our DFT code, B3LYP relaxation (56 atoms, 12 k-points, 9 steps): 5.4 min on 32 vCPUs (Intel Xeon)"}, {"method": "HSE06", "program": "our DFT code", "values": {"volume": 14.32}, "vCPU_hours": 4.2, "longest_run": "Our DFT code, HSE06 relaxation (56 atoms, 12 k-points, 8 steps): 3.4 min on 32 vCPUs (AMD EPYC)"}, {"method": "HSE06+D3", "program": "our DFT code", "values": {"volume": 13.51}, "vCPU_hours": 7.4, "longest_run": "Our DFT code, HSE06+D3 relaxation (56 atoms, 12 k-points, 8 steps): 6.9 min on 32 vCPUs (Intel Xeon)"}, {"method": "HSEsol", "program": "our DFT code", "values": {"volume": 13.53}, "vCPU_hours": 29, "longest_run": "Our DFT code, HSEsol relaxation (56 atoms, 12 k-points, 12 steps): 43 min on 32 vCPUs (AMD EPYC)"}, {"method": "PBE0", "program": "our DFT code", "values": {"volume": 14.29}, "vCPU_hours": 4.0, "longest_run": "Our DFT code, PBE0 relaxation (56 atoms, 12 k-points, 8 steps): 3.7 min on 32 vCPUs (AMD EPYC)"}, {"method": "r²SCAN0", "program": "our DFT code", "values": {"volume": 13.78}, "vCPU_hours": 6.6, "longest_run": "Our DFT code, r²SCAN0 relaxation (56 atoms, 12 k-points, 11 steps): 7.4 min on 32 vCPUs (Intel Xeon)"}, {"method": "r²SCANh", "program": "our DFT code", "values": {"volume": 13.71}, "vCPU_hours": 4.5, "longest_run": "Our DFT code, r²SCANh relaxation (56 atoms, 12 k-points, 7 steps): 3.9 min on 32 vCPUs (Intel Xeon)"}]}, "without_a_value": [{"methods": ["HSE06 in VASP"], "why": "It gave no result. It was stopped before it finished."}, {"methods": ["r²SCAN-L in VASP"], "why": "Our set-up doesn't run it."}, {"methods": ["OFR2 in VASP"], "why": "Our set-up doesn't run it."}], "notes_on_the_results": {"notes_on_several_methods": [{"methods": ["LDA", "AM05", "BLYP", "PBE", "PBEsol", "revPBE", "RPBE", "BEEF-vdW", "optB86b-vdW", "optB88-vdW", "PBE+D3", "rev-vdW-DF2", "revPBE+D3", "rVV10", "vdW-DF-cx", "vdW-DF2", "vdW-DF3-opt2", "LAK", "MS2", "revTPSS", "r²SCAN", "r²SCAN+D3", "r²SCAN+D4", "r²SCAN+rVV10", "SCAN", "PBE+U", "B3LYP", "HSE06", "HSE06+D3", "HSEsol", "PBE0", "r²SCAN0", "r²SCANh"], "note": "Its relaxed structure has space group Pnnm."}]}}